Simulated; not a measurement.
{"formula": "La2IrPdAg", "space_group": "P4/nmm", "property": "plasma frequency and Fermi velocity", "method": {"name": "r²SCAN", "program": "The DFT code and BoltzTraP2 26.3.1", "known_error": "In our tests on 28 metals, its plasma frequencies missed the measured ones by 13% in the median and were mostly too high, most of all in the magnets Fe and FeSn, at 1.7 and 2.6 times the measured."}, "notes": ["BoltzTraP2 interpolated the bands from 225 irreducible k-points. The sums over the Fermi surface are at 300 K, without spin–orbit coupling. The plasma frequency is Drude's, unscreened. All electrons are taken to have one mean free path λ, which isn't calculated. Correlations that make electrons heavier are left out."], "structure": {"origin_choice": 2, "cell": {"a": 4.166, "c": 13.931}, "sites": [["La", "2c", 0.25, 0.25, 0.1934], ["La", "2c", 0.25, 0.25, 0.6071], ["Ir", "2c", 0.25, 0.25, 0.3895], ["Pd", "2c", 0.25, 0.25, 0.8564], ["Ag", "2a", 0.75, 0.25, 0]], "relaxed_in": "r²SCAN", "starting_structure": "a calculated one from the Alexandria database"}, "values": {"plasma_frequency_eV": 3.79, "rms_fermi_velocity_1e5_m_per_s": 6.31, "resistivity_times_mean_free_path_1e-16_ohm_m2": 22.6, "lowest_plasma_frequency_eV": 2.45, "highest_plasma_frequency_eV": 4.31, "resistivity_times_mean_free_path_along_best_axis_1e-16_ohm_m2": 18.0, "resistivity_times_mean_free_path_along_worst_axis_1e-16_ohm_m2": 46.3}, "ground_state": {"method": "r²SCAN", "program": "dft", "energy_above_hull_meV_per_atom": 47, "magnetic_order": "none"}, "notes_on_the_results": {"notes": ["The plasma frequency is 4.31 eV in the ab plane and 2.45 along c, with a root mean square of 3.79. On their own k-mesh, these sums have 0.33 states per eV and atom at the Fermi level.", "The resistivity times λ is 18.0 × 10⁻¹⁶ Ω m² in the ab plane and 46.3 along c, with a harmonic mean of 22.6."]}, "run_times": {"this_property": ["r²SCAN single point with band energies (10 atoms, 196 k-points, bands at 44 k-points): 28 s on 4 vCPUs (AMD EPYC).", "r²SCAN single point with band energies, 4 runs (10 atoms, 196 k-points): from 14 s (bands at 98 k-points) to 44 s (bands at 320 k-points) on 16 vCPUs (AMD EPYC), summing to 1.8 min.", "BoltzTraP2, band interpolation and Boltzmann transport, 3 runs (10 atoms, 6 bands): from 3 s (44 irreducible k-points) to 3 s (225 irreducible k-points) on 4 vCPUs (AMD EPYC), summing to 9 s.", "Together these used 30 vCPU-minutes."]}}